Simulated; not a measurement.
{"formula": "Cs4RbF5", "space_group": "I4/m", "property": "electric field gradients and quadrupole couplings", "method": {"name": "r²SCAN", "program": "dft", "known_error": "In our tests on 74 crystals, 83 quadrupole couplings of various elements lay typically 10% from the measured ones, and within 25% four times in five, though small ones can be far off."}, "notes": ["The gradients are for atoms at rest. Vzz is the tensor's principal value of largest size. A coupling is the size of eQVzz/h, for the isotope's tabulated quadrupole moment Q (Stone, IAEA, INDC(NDS)-0833, 2021). A site's number counts its element's sites in the structure's order.", "The remaining notes are on the crystal's structure and ground state.", "The gap of a halide in r²SCAN is typically 25 to 35% too narrow, by our tests."], "structure": {"cell": {"a": 9.39, "c": 5.946}, "sites": [["Cs", "8h", 0.2011, 0.4017, 0], ["Rb", "2a", 0, 0, 0], ["F", "2b", 0, 0, 0.5], ["F", "8h", 0.0958, 0.7124, 0]], "relaxed_in": "r²SCAN", "starting_structure": "a calculated one from the Alexandria database"}, "values": {"sites": {"Cs": {"Vzz_1e21_V_per_m2": 2.6, "asymmetry": 0.34, "isotope": "133Cs", "quadrupole_coupling_size_MHz": 0.216, "highest_NQR_line_MHz": 0.046}, "Rb": {"Vzz_1e21_V_per_m2": 2.49, "asymmetry": 0.0, "Vzz_axis": "along c (towards a neighbouring F)", "isotope": "87Rb", "quadrupole_coupling_size_MHz": 8.03, "highest_NQR_line_MHz": 4.02}, "F1": {"Vzz_1e21_V_per_m2": 1.05, "asymmetry": 0.0}, "F2": {"Vzz_1e21_V_per_m2": 0.41, "asymmetry": 0.24}}}, "ground_state": {"method": "r²SCAN", "program": "dft", "energy_above_hull_meV_per_atom": 5, "magnetic_order": "none"}, "run_times": {"this_property": ["r²SCAN single point with electric field gradients (10 atoms, 160 k-points): 13 s on 4 vCPUs (Intel Xeon)."]}}